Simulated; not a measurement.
{"series": "Guests in place of Al at the coincidence interface of IrAl(110) with Ta-terminated WC-type TaN(0001)", "what_changes": "the guest", "about": "These values are gathered from the members' own records, and the series may have further members that aren't given here. A pair of members is compared in the methods that have both. The methods disagree on it if two put it in opposite orders, each by more than any stated margin, and it's otherwise too close to tell if one is within that margin. Signs are counted likewise. A percentage is null where the mean size is within the margin. Agreement between methods doesn't show that they're right.", "quantities": [{"quantity": "segregation energy, in eV: the guest's lowest form at the interface less its lowest in the bulk, so negative where it's bound", "methods_and_checks": [{"for": ["Si in place of Al", "P in place of Al", "Ir in place of Al"], "about": "r²SCAN relaxations, from a learned potential's search, with the other methods as single points on those structures, scaled to their own lattices. They're at 0 K, with one guest in a small periodic cell. A guest is kept to its named sort of site, in the bulk too, though it may prefer another. In our tests on 6 cases at interfaces, twice the area moved the lowest segregation energy by 0.04 eV on average (8% of the mean size, and at most 0.11 eV), and the change in the work of separation by 0.07 eV on average (8% of the mean size, and at most 0.18 eV). Harder searches on other potentials found a form over 0.05 eV lower, in the bulk or at the interface, in none of 20 random cases, and on the faces in 4 of 20. None of those tests had a compound wire or SiO2. Too few measurements could be compared to pass or fail our segregation energies at interfaces. Against the only one, a loosely measured enthalpy at Al's interface with Al₂O₃, r²SCAN bound the guest too weakly, by 57% of the measured size."}, {"for": ["S in place of Al", "Cl in place of Al"], "about": "r²SCAN relaxations, from a learned potential's search, with the other methods as single points on those structures, scaled to their own lattices. They're at 0 K, with one guest in a small periodic cell. A guest is kept to its named sort of site, in the bulk too, though it may prefer another. In our tests on 6 cases at interfaces, twice the area moved the lowest segregation energy by 0.04 eV on average (8% of the mean size, and at most 0.11 eV), and the change in the work of separation by 0.07 eV on average (8% of the mean size, and at most 0.18 eV). Harder searches on other potentials found a form over 0.05 eV lower, in the bulk or at the interface, in none of 20 random cases, and on the faces in 4 of 20. None of those tests had a compound wire or SiO2. The perfect crystal's energy, from which a segregation energy counts, is corrected to a cell of 432 sites, by r²SCAN's change there, in every method. Too few measurements could be compared to pass or fail our segregation energies at interfaces. Against the only one, a loosely measured enthalpy at Al's interface with Al₂O₃, r²SCAN bound the guest too weakly, by 57% of the measured size."}, {"for": ["Mn in place of Al"], "about": "r²SCAN relaxations, from a learned potential's search, with the other methods as single points on those structures, scaled to their own lattices. They're at 0 K, with one guest in a small periodic cell. A guest is kept to its named sort of site, in the bulk too, though it may prefer another. In our tests on 6 cases at interfaces, twice the area moved the lowest segregation energy by 0.04 eV on average (8% of the mean size, and at most 0.11 eV), and the change in the work of separation by 0.07 eV on average (8% of the mean size, and at most 0.18 eV). Harder searches on other potentials found a form over 0.05 eV lower, in the bulk or at the interface, in none of 20 random cases, and on the faces in 4 of 20. None of those tests had a compound wire or SiO2. Too few measurements could be compared to pass or fail our segregation energies at interfaces. Against the only one, a loosely measured enthalpy at Al's interface with Al₂O₃, r²SCAN bound the guest too weakly, by 57% of the measured size."}], "members": [{"member": "Si in place of Al", "r²SCAN": -1.04, "PBEsol": -0.96, "RPBE": -0.92}, {"member": "P in place of Al", "r²SCAN": -2.25, "PBEsol": -1.94, "RPBE": -1.81}, {"member": "S in place of Al", "r²SCAN": -2.17, "PBEsol": -1.73, "RPBE": -1.77}, {"member": "Cl in place of Al", "r²SCAN": -2.15, "PBEsol": -1.74, "RPBE": -1.72}, {"member": "Mn in place of Al", "r²SCAN": 0.15, "PBEsol": -0.06, "RPBE": 0.02}, {"member": "Ir in place of Al", "r²SCAN": -2.52, "PBEsol": -2.38, "RPBE": -2.25}], "agreement": {"margin": 0.05, "PBEsol against r²SCAN": {"on_each_member's_sign": {"agree": 5, "disagree": 1}, "on_each_pair's_order": {"agree": 14, "disagree": 0, "too_close_to_tell": 1}, "mean_difference": 0.195, "mean_absolute_difference_as_percent_of_the_mean_size": 15.5, "mean_absolute_difference_in_changes_between_members_as_percent_of_their_mean_size": 25.9}, "RPBE against r²SCAN": {"on_each_member's_sign": {"agree": 5, "disagree": 0, "too_close_to_tell": 1}, "on_each_pair's_order": {"agree": 13, "disagree": 0, "too_close_to_tell": 2}, "mean_difference": 0.255, "mean_absolute_difference_as_percent_of_the_mean_size": 17.4, "mean_absolute_difference_in_changes_between_members_as_percent_of_their_mean_size": 23.0}}}, {"quantity": "change in the ideal work of separation, in eV for each guest, when the interface is parted into two free faces, with the guest on the face of the wire", "methods_and_checks": [{"for": ["Si in place of Al", "P in place of Al", "S in place of Al", "Cl in place of Al"], "about": "r²SCAN relaxations, from a learned potential's search, with the other methods as single points on those structures, scaled to their own lattices. They're at 0 K, with one guest in a small periodic cell. A guest is kept to its named sort of site, in the bulk too, though it may prefer another. In our tests on 6 cases at interfaces, twice the area moved the lowest segregation energy by 0.04 eV on average (8% of the mean size, and at most 0.11 eV), and the change in the work of separation by 0.07 eV on average (8% of the mean size, and at most 0.18 eV). Harder searches on other potentials found a form over 0.05 eV lower, in the bulk or at the interface, in none of 20 random cases, and on the faces in 4 of 20. None of those tests had a compound wire or SiO2. This sort missed its lab check, of the sign of a guest's effect on adhesion. With the guest in the lowest form that counted on either face, r²SCAN (in some cases r²SCAN+rVV10) had the right sign in 12 of 13 cases where it lowers a measured adhesion, and in 6 of 11 where it raises one (3 of 11 before we found values on oxides' faces unsound, and stopped counting them). With the guest kept on the wire's face those were 9 of 13 and 9 of 11. Most of the measurements are loose, and a bare face can be far more reactive than a real one."}, {"for": ["Mn in place of Al"], "about": "r²SCAN relaxations, from a learned potential's search, with the other methods as single points on those structures, scaled to their own lattices. They're at 0 K, with one guest in a small periodic cell. A guest is kept to its named sort of site, in the bulk too, though it may prefer another. In our tests on 6 cases at interfaces, twice the area moved the lowest segregation energy by 0.04 eV on average (8% of the mean size, and at most 0.11 eV), and the change in the work of separation by 0.07 eV on average (8% of the mean size, and at most 0.18 eV). Harder searches on other potentials found a form over 0.05 eV lower, in the bulk or at the interface, in none of 20 random cases, and on the faces in 4 of 20. None of those tests had a compound wire or SiO2. This sort missed its lab check, of the sign of a guest's effect on adhesion. With the guest in the lowest form that counted on either face, r²SCAN (in some cases r²SCAN+rVV10) had the right sign in 12 of 13 cases where it lowers a measured adhesion, and in 6 of 11 where it raises one (3 of 11 before we found values on oxides' faces unsound, and stopped counting them). With the guest kept on the wire's face those were 9 of 13 and 9 of 11. Most of the measurements are loose, and a bare face can be far more reactive than a real one."}], "members": [{"member": "Si in place of Al", "note": "In r²SCAN, on the faces, the cell without the guest is magnetic, which may be an artefact. The clean IrAl parts more easily within itself, so this isn't where the joint would break, and its own atoms may also gain by staying on the other face.", "r²SCAN": -0.26, "PBEsol": -0.18, "RPBE": -0.21}, {"member": "P in place of Al", "note": "In r²SCAN, on the faces, the cell without the guest is magnetic, which may be an artefact. The clean IrAl parts more easily within itself, so this isn't where the joint would break, and its own atoms may also gain by staying on the other face.", "r²SCAN": -0.73, "PBEsol": -0.56, "RPBE": -0.6}, {"member": "S in place of Al", "note": "In r²SCAN, on the faces, the cell without the guest is magnetic, which may be an artefact. The clean IrAl parts more easily within itself, so this isn't where the joint would break, and its own atoms may also gain by staying on the other face.", "r²SCAN": -1.28, "PBEsol": -0.91, "RPBE": -1.11}, {"member": "Cl in place of Al", "note": "In r²SCAN, on the faces, the cell without the guest is magnetic, which may be an artefact. The clean IrAl parts more easily within itself, so this isn't where the joint would break, and its own atoms may also gain by staying on the other face.", "r²SCAN": -2.25, "PBEsol": -1.73, "RPBE": -2.08}, {"member": "Mn in place of Al", "note": "In r²SCAN, on the faces, the cell without the guest is magnetic, which may be an artefact. The clean IrAl parts more easily within itself, so this isn't where the joint would break, and its own atoms may also gain by staying on the other face.", "r²SCAN": 0.3}]}, {"quantity": "change in the ideal work of separation, in eV for each guest, when the interface is parted into two free faces, with the guest on the face of the other material", "methods_and_checks": [{"for": ["Si in place of Al", "P in place of Al", "S in place of Al", "Cl in place of Al"], "about": "r²SCAN relaxations, from a learned potential's search, with the other methods as single points on those structures, scaled to their own lattices. They're at 0 K, with one guest in a small periodic cell. A guest is kept to its named sort of site, in the bulk too, though it may prefer another. In our tests on 6 cases at interfaces, twice the area moved the lowest segregation energy by 0.04 eV on average (8% of the mean size, and at most 0.11 eV), and the change in the work of separation by 0.07 eV on average (8% of the mean size, and at most 0.18 eV). Harder searches on other potentials found a form over 0.05 eV lower, in the bulk or at the interface, in none of 20 random cases, and on the faces in 4 of 20. None of those tests had a compound wire or SiO2. This sort missed its lab check, of the sign of a guest's effect on adhesion. With the guest in the lowest form that counted on either face, r²SCAN (in some cases r²SCAN+rVV10) had the right sign in 12 of 13 cases where it lowers a measured adhesion, and in 6 of 11 where it raises one (3 of 11 before we found values on oxides' faces unsound, and stopped counting them). With the guest kept on the wire's face those were 9 of 13 and 9 of 11. Most of the measurements are loose, and a bare face can be far more reactive than a real one."}, {"for": ["Mn in place of Al"], "about": "r²SCAN relaxations, from a learned potential's search, with the other methods as single points on those structures, scaled to their own lattices. They're at 0 K, with one guest in a small periodic cell. A guest is kept to its named sort of site, in the bulk too, though it may prefer another. In our tests on 6 cases at interfaces, twice the area moved the lowest segregation energy by 0.04 eV on average (8% of the mean size, and at most 0.11 eV), and the change in the work of separation by 0.07 eV on average (8% of the mean size, and at most 0.18 eV). Harder searches on other potentials found a form over 0.05 eV lower, in the bulk or at the interface, in none of 20 random cases, and on the faces in 4 of 20. None of those tests had a compound wire or SiO2. This sort missed its lab check, of the sign of a guest's effect on adhesion. With the guest in the lowest form that counted on either face, r²SCAN (in some cases r²SCAN+rVV10) had the right sign in 12 of 13 cases where it lowers a measured adhesion, and in 6 of 11 where it raises one (3 of 11 before we found values on oxides' faces unsound, and stopped counting them). With the guest kept on the wire's face those were 9 of 13 and 9 of 11. Most of the measurements are loose, and a bare face can be far more reactive than a real one."}], "members": [{"member": "Si in place of Al", "note": "In r²SCAN, on the faces, the cell without the guest is magnetic, which may be an artefact. The clean IrAl parts more easily within itself, so this isn't where the joint would break, and its own atoms may also gain by staying on the other face.", "r²SCAN": 2.48, "PBEsol": 2.88, "RPBE": 2.17}, {"member": "P in place of Al", "note": "In r²SCAN, on the faces, the cell without the guest is magnetic, which may be an artefact. The clean IrAl parts more easily within itself, so this isn't where the joint would break, and its own atoms may also gain by staying on the other face.", "r²SCAN": -0.38, "PBEsol": 0.26, "RPBE": -0.48}, {"member": "S in place of Al", "note": "In r²SCAN, on the faces, the cell without the guest is magnetic, which may be an artefact. The clean IrAl parts more easily within itself, so this isn't where the joint would break, and its own atoms may also gain by staying on the other face.", "r²SCAN": -2.81, "PBEsol": -2.29, "RPBE": -2.71}, {"member": "Cl in place of Al", "note": "In r²SCAN, on the faces, the cell without the guest is magnetic, which may be an artefact. The clean IrAl parts more easily within itself, so this isn't where the joint would break, and its own atoms may also gain by staying on the other face.", "r²SCAN": -3.43, "PBEsol": -2.9, "RPBE": -3.26}, {"member": "Mn in place of Al", "note": "In r²SCAN, on the faces, the cell without the guest is magnetic, which may be an artefact. The clean IrAl parts more easily within itself, so this isn't where the joint would break, and its own atoms may also gain by staying on the other face.", "r²SCAN": 2.81, "PBEsol": 3.44, "RPBE": 2.61}], "agreement": {"margin": 0.05, "PBEsol against r²SCAN": {"on_each_member's_sign": {"agree": 4, "disagree": 1}, "on_each_pair's_order": {"agree": 10, "disagree": 0}, "mean_difference": 0.544, "mean_absolute_difference_as_percent_of_the_mean_size": 22.8, "mean_absolute_difference_in_changes_between_members_as_percent_of_their_mean_size": 3.3}, "RPBE against r²SCAN": {"on_each_member's_sign": {"agree": 5, "disagree": 0}, "on_each_pair's_order": {"agree": 10, "disagree": 0}, "mean_difference": -0.068, "mean_absolute_difference_as_percent_of_the_mean_size": 7.4, "mean_absolute_difference_in_changes_between_members_as_percent_of_their_mean_size": 7.1}}}]}